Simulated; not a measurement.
{"formula": "BaCu2Te2", "space_group": "Pnma", "property": "surface energy and band edges", "of": {"face": "(0 0 1)", "termination": "CuTe, with Cu at 0.82 Å beneath it as cut"}, "method": {"name": "r²SCAN+rVV10 on a slab, with HSE06 for the band edges that are marked so", "program": "dft", "known_error": "In our tests on ten faces, ionisation energies were on average 0.4 eV off in HSE06 and 0.8 in r²SCAN, and up to 1.1 and 1.7 too low (MgO), and seven faces' affinities 0.3 and 0.4 eV off on average, and up to 0.9 and 1.2; the surface energy is untested."}, "notes": ["The cut breaks 9.0 Ba–Te (3.41 Å) and 9.0 Cu–Te (2.63 to 2.76 Å) bonds per nm², besides 4.5 Cu–Cu (2.86 Å) contacts, for the two new faces together.", "The slab is bare and stoichiometric. A learned potential (PET-OMat) chose its cut and starting positions, from which r²SCAN+rVV10 relaxed it, with its middle held. A reconstruction may have been missed.", "The remaining notes are on the crystal's structure and ground state.", "r²SCAN+rVV10 puts Cu's and Ag's filled d levels too high, so such a compound's gap is typically 0.6 to 1.1 eV too narrow, and can close.", "With spin–orbit coupling a gap in r²SCAN+rVV10 is usually too narrow, so it needn't be nearer the real one than the gap without."], "caution": "Some of these results are doubtful; see the notes after them.", "values": {"surface_energy_J_per_m2": 0.64, "ionisation_energy_eV": 4.34, "electron_affinity_eV": 3.6, "ionisation_energy_hse06_eV": 4.72, "electron_affinity_hse06_eV": 3.5, "gap_at_face_eV": 0.74, "tensile_surface_stress_averaged_over_directions_N_per_m": 1.0, "outer_atoms_move_out_from_slab_middle_A": {"Cu": -0.49, "Te": 0.07}}, "structure": {"cell": {"a": 10.025, "b": 4.42, "c": 11.434}, "sites": [["Ba", "4c", 0.242, 0.25, 0.1772], ["Cu", "4c", 0.0542, 0.25, 0.887], ["Cu", "4c", 0.0749, 0.25, 0.4558], ["Te", "4c", 0.3401, 0.25, 0.4613], ["Te", "4c", 0.4765, 0.25, 0.8307]], "relaxed_in": "r²SCAN+rVV10", "starting_structure": "a calculated one from the Materials Project", "slab": {"atoms": 40, "thickness_A": 22.9, "surface_cell": {"a": 4.42, "b": 10.02, "gamma": 90.0}}}, "ground_state": {"method": "r²SCAN+rVV10", "program": "dft", "energy_above_hull_meV_per_atom": 16, "magnetic_order": "none"}, "notes_on_the_results": {"notes": ["Those differ slightly, which adds to the error of any difference between the runs, and can by itself fail a check.", "The values leave out spin–orbit coupling, which takes the crystal's gap from 0.74 to 0.63 eV, and can move both band edges.", "Another cut of this face gives 0.72 J/m².", "The remaining notes are on the crystal's structure and ground state.", "Learned potentials relaxed some other structures of this formula and put them higher, and DFT didn't calculate them, so one may still be lower.", "The ground state's band edges weren't searched for again with spin–orbit coupling, so its gap with that may be too wide."]}, "run_times": {"this_property": ["The learned potential PET-OMat, first guess at the structure, which DFT may not use (20 atoms): 14 s on 4 vCPUs (AMD EPYC).", "The learned potential PET-OMat, screening and relaxations of candidate slabs, 3 runs (at most 128 atoms): from 37 s (1 face) to 9.8 min (13 faces) on 16 vCPUs (AMD EPYC), summing to 12 min.", "r²SCAN+rVV10 single point, 12 runs: from 11 s (20 atoms, 63 k-points) to 8.0 min (120 atoms, 25 k-points, cell with vacuum) on 16 vCPUs (AMD EPYC), summing to 20 min.", "r²SCAN+rVV10 single point, 5 runs (20 atoms): from 19 s (99 k-points) to 90 s (500 k-points) on 4 vCPUs (AMD EPYC), summing to 3.4 min.", "r²SCAN+rVV10 relaxation in a fixed cell, 8 runs (cell with vacuum): from 20 s (20 atoms, 15 k-points, 5 steps) to 3.1 min (120 atoms, 4 k-points, 5 steps) on 16 vCPUs (AMD EPYC), summing to 10 min.", "r²SCAN+rVV10 single point with band energies, 5 runs: from 11 s (20 atoms, 63 k-points, bands at 1 k-point) to 6.9 min (120 atoms, 9 k-points, bands at 12 k-points, cell with vacuum) on 16 vCPUs (AMD EPYC), summing to 12 min.", "r²SCAN+rVV10 single point with band energies (20 atoms, 32 k-points, bands at 1 k-point): 30 s on 4 vCPUs (AMD EPYC).", "HSE06 single point with band energies (20 atoms, 32 k-points, bands at 1 k-point): 32 s on 32 vCPUs (AMD EPYC).", "HSE06 single point (20 atoms, 32 k-points): 93 s on 32 vCPUs (AMD EPYC).", "HSE06 single point, 3 runs (8 k-points, cell with vacuum): from 58 s (20 atoms) to 3.6 min (40 atoms) on 16 vCPUs (AMD EPYC), summing to 5.6 min.", "Together these used 17 vCPU-hours.", "These runs were for 5 cuts of its faces together."]}}